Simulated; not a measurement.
{"formula": "K2Mg3S4", "space_group": "P2/c", "property": "spin–orbit splittings at the band edges", "method": {"name": "r²SCAN with spin–orbit coupling", "program": "dft", "known_error": "In our tests on 11 semiconductors with no atom heavier than tellurium, r²SCAN's split-off energies were typically 5% under the measured ones (in Carrier and Wei, arXiv:cond-mat/0403409), while its gaps are usually too narrow, and its spin splittings have had only one test against measurement (Sakano et al., arXiv:1205.3005)."}, "notes": ["The bands, and so the gap, were made self-consistent with spin–orbit coupling, with no atom moved.", "The crystal has an inversion, which with time reversal keeps every level twofold, so no band's spins are split.", "Coordinates of k are in the reciprocal axes of the conventional cell.", "The remaining notes are on the crystal's structure and ground state.", "The gap in r²SCAN+rVV10 is typically 20 to 30% too narrow, by our tests."], "values": {"r²SCAN_gap_without_the_coupling_eV": 3.83, "r²SCAN_gap_with_the_coupling_eV": 3.83, "valence_top_at": "near k = (0, 0.33, 0)", "conduction_bottom_at": "Γ", "valence_spin_splitting_meV": 0, "valence_spin_splitting_coefficient_α_eV_Å": 0, "conduction_spin_splitting_meV": 0, "conduction_spin_splitting_coefficient_α_eV_Å": 0}, "structure": {"cell": {"a": 7.293, "b": 5.985, "c": 11.008, "beta": 112.14}, "sites": [["K", "2a", 0, 0, 0], ["K", "2e", 0, 0.4983, 0.25], ["Mg", "2f", 0.5, 0.7506, 0.25], ["Mg", "4g", 0.4993, 0.25, 0.0294], ["S", "4g", 0.2887, 0.0329, 0.8319], ["S", "4g", 0.2886, 0.4656, 0.5624]], "relaxed_in": "r²SCAN+rVV10", "starting_structure": "a calculated one from the Open Quantum Materials Database"}, "ground_state": {"method": "r²SCAN+rVV10", "program": "dft", "energy_above_hull_meV_per_atom": 20, "magnetic_order": "none"}, "notes_on_the_results": {"notes": ["Without the coupling, neither edge is a threefold level that lies clear of the other bands, so no split-off energy is given."]}, "run_times": {"this_property": ["r²SCAN single point (18 atoms, 24 k-points): 13 s on 4 vCPUs (Intel Xeon).", "r²SCAN single point (18 atoms, 96 k-points): 7 s on 16 vCPUs (AMD EPYC).", "r²SCAN single point with band energies (18 atoms, 24 k-points, bands at 64 k-points): 8 s on 16 vCPUs (AMD EPYC).", "r²SCAN single point with band energies (18 atoms, 24 k-points, bands at 15 k-points): 21 s on 4 vCPUs (Intel Xeon).", "r²SCAN+SOC single point with band energies (18 atoms, 24 k-points, with a search for the band edges over many further k-points): 20 s on 16 vCPUs (AMD EPYC).", "Together these used 12 vCPU-minutes."]}}